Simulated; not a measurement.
{"formula": "Zr4CSb2P", "space_group": "P-3m1", "property": "electric field gradients and quadrupole couplings", "method": {"name": "r²SCAN", "program": "dft", "known_error": "In our tests on 74 crystals, 83 quadrupole couplings of various elements lay typically 10% from the measured ones, and within 25% four times in five, though small ones can be far off."}, "notes": ["The gradients are for atoms at rest. Vzz is the tensor's principal value of largest size. A coupling is the size of eQVzz/h, for the isotope's tabulated quadrupole moment Q (Stone, IAEA, INDC(NDS)-0833, 2021). A site's number counts its element's sites in the structure's order.", "Spin–orbit coupling is left out, which can move the gradients at and beside Sb. In our tests it moved some heavy elements' by next to nothing, and Bi's in Bi₂Se₃ by over half.", "At Zr1, Zr2, C and P, a coarser mesh of k-points may change the gradient by up to a quarter, or by 0.04 × 10²¹ V/m² where it is small."], "caution": "Some of these results are doubtful; see the notes after them.", "structure": {"cell": {"a": 3.65, "c": 13.624}, "sites": [["Zr", "2d", "1/3", "2/3", 0.0873], ["Zr", "2d", "1/3", "2/3", 0.3929], ["C", "1a", 0, 0, 0], ["Sb", "2d", "1/3", "2/3", 0.7577], ["P", "1b", 0, 0, 0.5]], "relaxed_in": "r²SCAN", "starting_structure": "a calculated one from the Open Quantum Materials Database"}, "values": {"sites": {"Zr1": {"Vzz_1e21_V_per_m2": 1.11, "asymmetry": 0.0, "isotope": "91Zr", "quadrupole_coupling_size_MHz": 4.73, "highest_NQR_line_MHz": 1.42}, "Zr2": {"Vzz_1e21_V_per_m2": -0.73, "asymmetry": 0.0, "isotope": "91Zr", "quadrupole_coupling_size_MHz": 3.09, "highest_NQR_line_MHz": 0.926}, "C": {"Vzz_1e21_V_per_m2": 0.01}, "Sb": {"Vzz_1e21_V_per_m2": -9.82, "asymmetry": 0.0, "Vzz_axis": "along c", "isotope": "121Sb", "quadrupole_coupling_size_MHz": 129, "highest_NQR_line_MHz": 38.7}, "P": {"Vzz_1e21_V_per_m2": 0.73, "asymmetry": 0.0}}}, "ground_state": {"method": "r²SCAN", "program": "dft", "energy_above_hull_meV_per_atom": 75, "magnetic_order": "none"}, "notes_on_the_results": {"notes": ["By Löwdin's projections, Sb's p orbital along the axis of Vzz holds 1.31 electrons, and the two across it 1.20 each on average. These counts move charge from anions to cations, so they compare only between sites with like neighbours, and to about 0.03 electron. In our tests an imbalance of under 0.2 electron followed the gradient poorly.", "At C the asymmetry comes out as 0.00. Only Vzz is given as a value, and it shows only that the gradient is near zero, since in a metal so small a one may be mostly the k-mesh's noise."]}, "run_times": {"this_property": ["r²SCAN single point with electric field gradients, 2 runs (8 atoms): 8 s (2,904 k-points) and 8 s (1,445 k-points) on 16 vCPUs (AMD EPYC).", "r²SCAN single point (8 atoms, 784 k-points): 20 s on 4 vCPUs (AMD EPYC).", "Together these used 5.6 vCPU-minutes."]}}